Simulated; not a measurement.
{"formula": "CdAl4As4Se", "space_group": "R3m", "property": "point defect", "of": {"defect": "Co on Al's site", "site": ["Al", "3a", 0, 0, 0.4]}, "method": {"name": "HSE06 supercell at one k-point, with the atoms held where r²SCAN left them after a search in PBEsol, and corrected for its size", "program": "VASP 6.6.1, with our DFT code for the band gap and the permittivities, and pydefect 0.10.1 for the correction", "known_error": "Twelve levels of V to Ni in five semiconductors, none an oxide or halide, lay 0.2 eV too near the valence band on average and up to 0.75."}, "notes": ["VASP then ran HSE06 on five of the defect's structures and on the perfect cell, with the atoms held. Those are the states that were stable in r²SCAN or might become so, with any other spin that lay lowest in PBEsol but that neither of the two could hold, and the hybrid hasn't tested any other charge. The valence-band top is the perfect cell's highest level, moved by r²SCAN's step from its k-point to the true top, and the gap of 2.2 eV is HSE06's by our DFT code.", "Where Co has a partly filled d or f shell, its levels are less sure, since its structures and spins come from semilocal functionals, and a hybrid too can misplace such a shell.", "An electron that might trap itself beside it wasn't sought. Only the nearest neighbours are listed, so longer bonds may be left out.", "The remaining notes are on the crystal's structure and ground state.", "The gap in r²SCAN is typically 20 to 30% too narrow, by our tests."], "caution": "Some of these results are doubtful; see the notes after them.", "values": {"host_band_gap_eV": 2.24, "stable_charges": [1, 0, -1], "transition_levels": [{"charges": "+1/0", "above_valence_band_eV": 0.03, "below_conduction_band_eV": 2.21}, {"charges": "0/-1", "above_valence_band_eV": 0.56, "below_conduction_band_eV": 1.68}]}, "structure": {"cell": {"a": 4.05, "c": 50.354}, "sites": [["Cd", "3a", 0, 0, 0], ["Al", "3a", 0, 0, 0.1964], ["Al", "3a", 0, 0, 0.4], ["Al", "3a", 0, 0, 0.5944], ["Al", "3a", 0, 0, 0.7982], ["As", "3a", 0, 0, 0.0512], ["As", "3a", 0, 0, 0.2455], ["As", "3a", 0, 0, 0.4491], ["As", "3a", 0, 0, 0.8473], ["Se", "3a", 0, 0, 0.642]], "relaxed_in": "r²SCAN", "starting_structure": "a calculated one, made by putting other elements into a structure from the Materials Project or the Crystallography Open Database and relaxing it with the learned potential PET-OMat"}, "ground_state": {"method": "r²SCAN", "program": "our DFT code", "energy_above_hull_meV_per_atom": 11, "magnetic_order": "none"}, "notes_on_the_results": {"notes": ["Charges from +2 to −2 were calculated, in a supercell of 70 atoms whose images lie 10.7 Å apart. There, at one mean-value k-point, away from Γ, VASP relaxed 25 defect structures with PBEsol, and then, with r²SCAN, the best at each charge that the defect held. A relaxation stops, often at its first step in the second functional, once it is predicted to gain under 4 meV more in the first or 8 meV in the second, and that gain is counted. One that runs out of steps may have up to 50 meV left. The size correction (after Kumagai and Oba) uses a static permittivity of 10.2 to 10.5 by axis. Of three sites it is on the one that is lowest at a charge of 0, by 0.05 and 0.10 eV in PBEsol. Its other charges were started only there, and on another site its levels may differ. Of the four sites that Al has, only three were calculated.", "As the Fermi level rises through the gap, the defect's charge goes from +1 to 0, then −1. (+1/0) lies 0.03 eV above the valence-band top and 2.21 eV below the conduction-band bottom. (0/−1) lies 0.56 eV above the valence-band top and 1.68 eV below the conduction-band bottom.", "Counting from the valence-band top, the study from r²SCAN's energies, in the same gap, has (+1/0) at 0.31 eV; (0/−1) at 0.78 eV.", "At a charge of 0, with two unpaired electrons and 85% of the atoms' spin on one Co, it has 4 As at 2.37 Å, where Al had 4 As at 2.47 Å. At a charge of −1, with three unpaired electrons and 94% of the atoms' spin on one Co, it has 4 As at 2.41 Å, where Al had 4 As at 2.47 Å. At a charge of +1, with one unpaired electron and 73% of the atoms' spin on one Co, it has 4 As at 2.34 Å, where Al had 4 As at 2.47 Å.", "At a charge of +1, HSE06 leaves a force of 0.8 eV/Å, net of any in the perfect cell, on an atom, so that state might gain up to some tenths of an eV by relaxing.", "In r²SCAN another spin lay about as low at a charge of 0. The hybrid may not have been run with that spin, so such a charge may be more stable than it seems here.", "The level (+1/0) lies so near the valence-band top that the charge +1 may not be stable."]}, "run_times": {"this_property": ["Our DFT code, r²SCAN single point (10 atoms, 49 k-points): 10 s on 4 vCPUs (AMD EPYC).", "Our DFT code, HSE06 single point with band energies (10 atoms, 49 k-points, bands at 1 k-point): 46 s on 16 vCPUs (AMD EPYC).", "Our DFT code, r²SCAN single point with band energies (10 atoms, 100 k-points, bands at 4 k-points): 12 s on 4 vCPUs (AMD EPYC).", "Our DFT code, r²SCAN DFPT Γ-point phonons, permittivity and Born charges with their ground state (10 atoms, 100 k-points, 675-point k-mesh for the density and further k-points of its own for the field's response): 54 s on 16 vCPUs (AMD EPYC).", "pydefect, finite-size charge corrections, 31 runs: 2 to 4 s each on 4 vCPUs, summing to 80 s.", "Its runs, timed or not, include those on the perfect crystal, and the semilocal search for the defect's structures."]}}